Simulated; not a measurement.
{"subject": "A step of wet etching: the Si–H bond of Si(SiH₃)₃–H, attacked in water by HF, with 6 further water molecules", "context": "The cluster is a free molecule that stands for one site of silicon, with no lattice to hold it. The etchant is met in dilute HF. Clusters and etchants are crossed systematically, so this needn't be a workable etch, and one step's rate isn't a film's etch rate.", "cluster_smiles": "[SiH3][Si:1]([SiH3])([SiH3])[H:2]", "etchant_smiles": "[FH:3]", "numbered_atoms": "1 is the centre, 2 leaves it, and 3 or an atom like it attacks. Protons on N, O, S and halogens are free to move, so the names are of the starting forms.", "total_charge": 0, "method": {"search": "A learned potential (OrbMol-v2), with a correction for the solvent that we fitted to DFT, searched at random for the complexes, intermediates and saddles, with protons passing directly or by way of the other molecules. It kept only paths on which the named etchant breaks the named bond, though a water may bind the centre too, and which leave the cluster's other bonds whole. So an attack by another of the molecules, on another bond or on a capping group may be faster. Most of that search ran on a quicker network that we taught to copy the potential, which then refined the lowest. All structures are closed shells, so no path by way of radicals, or of the solid's own electrons and holes, was searched.", "structures_and_vibrations": "B3LYP-D4 in PySCF, in a C-PCM continuum of water with SMD's radii (but at least 2 Å for metals), then converged the lowest candidates, followed each saddle downhill to both its ends by relaxations in short steps, and gave the vibrations, by differences of its forces. Its basis is def2-SVP on H to F, and def2-TZVP on heavier atoms without the main groups' f functions, with diffuse functions on N, chalcogens and halogens. Every structure, vibration and energy here is from DFT or beyond. ", "energies": "Final energies are single points by PySCF, in the def2-TZVPD basis with density fitting, in SMD's continuum of water at 25 °C, with SMD18's radii for Br and I and at least 2 Å for each metal. Elements past Kr have def2's scalar-relativistic core potentials, and there is no other relativity, no spin–orbit coupling and no counterpoise correction. The second continuum is C-PCM, with 1.2 times the van der Waals radii (1.32 Å for H, and at least 2.4 Å for metals) and no surface tensions. The values in a vacuum are on the same structures. There most ions with two or more negative charges don't bind their last electrons, which only the basis holds in. CCSD(T) is a composite estimate of its basis limit in a vacuum, with ωB97M-V's solvation energy added: Hartree–Fock in quadruple zeta, MP2's correlation extrapolated from triple and quadruple zeta (both by PySCF), and Psi4's DLPNO-CCSD(T) less its local MP2 in triple zeta, with its normal cut-offs, but for a tight one on pairs and looser ones on triples. The bases are jun-cc-pV(n+d)Z for H, B to F and Al to Cl, cc-pwCVnZ for the d block, and aug-cc-pwCVnZ less its highest diffuse shell for the heavier p block, with core potentials from Cu on. The d block's outer cores and the heavier p block's d shells are correlated, and other cores are frozen. On 14 small reactions of ours, the local approximation was 0.014 eV (0.6% of their mean size) from canonical CCSD(T) on average, and at most 0.04 eV (3%), and bound every complex a little too weakly. ωB97M-V was repeated in def2-QZVPPD, as a check of the basis. Psi4 repeated ωB97M-V as a second code, with PCMSolver's IEF-PCM on the same spheres, in the median of five tilings. It began from PySCF's orbitals in a small basis, and took from PySCF SMD's surface tensions and any core potentials' integrals.", "charges_and_bond_orders": "Charges, Wiberg's bond orders (both in intrinsic atomic orbitals) and frontier levels are ωB97M-V's in SMD. Atoms are numbered by their lines in that point's own structure, and angles are in degrees.", "free_energies": "A free energy adds to each method's energy the zero-point and thermal terms of a rigid rotor and harmonic oscillator, with Grimme's free-rotor entropy for soft modes, at 1 mol/L. Each state is the lowest arrangement that was found for it, with no symmetry number or entropy of conformers, so values are for one bond. Changes of conformer and of hydrogen bonds, the moves of protons away from an intermediate's centre or within the reactants' and products' complexes, and a metal's uptake of water are all taken to be fast.", "barriers_and_rates": "The barrier is the largest rise in free energy along the path, from the separate reactants, their complex, or any intermediate that is reached before that rise's top. B3LYP-D4, with estimated thermal terms, judges which minima off the path are so reached. But where such a minimum seemed deep enough to raise the barrier, and its way in lay within about 30 kJ/mol of that top, ωB97M-V at 25 °C settles it for all methods. Every method's barrier is along the path that is lowest by ωB97M-V, which needn't be its own lowest. Rates are Eyring's, with no tunnelling or recrossing. The continuum is that of pure water at 25 °C at every temperature, which is a rough stand-in for a hot or concentrated bath, and its own entropy is counted in the energy. Bringing molecules together costs a gas's entropy here, so a barrier from the separate reactants probably grows too fast with temperature, by roughly 15 kJ/mol in 100 K, and these rates give no reliable activation energy."}, "known_errors": "These calculations missed their check against measurements, in every method. On 31 measured rates of molecules in water, ωB97M-V's barriers are 13 kJ/mol (17%) off on average, which is over a hundredfold in rate. It orders 49 of 53 clearly different pairs of molecules' rates rightly, but its differences are about as far off as the measured ones are large. Against 19 etch rates of Si, Ge and their compounds, each taken as one site's barrier, it's 27 kJ/mol (30%) off, and orders only 16 of 21 clear pairs rightly, so it doesn't predict selectivities. Its 22 activation energies are 30 kJ/mol (51%) too low on average. No molecule tested an oxidation, fluoride's attack on Si, or any bond of Si or Ge but Si–O, and nothing tested HfO₂, ZrO₂, a low-k film or any III–V compound but AlN. For Si–Si and Si–H bonds, ωB97M-V's barriers are 4 kJ/mol (5%) off on average against five etch rates of silicon, in baths with no oxidant. In our own tests, three new searches in place of the one, with an earlier and less thorough way of following them up, moved 102 barriers by 4 kJ/mol (6%) on average, 13 of them by over 10, and by at most 26. Converging and vibrating the structures again in a triple-zeta basis on every atom moved 21 smaller cases' barriers by 1.2 kJ/mol (1.4%) on average, and by at most 4. The forces leave out the grid's response. Adding it, on a finer grid, moved 34 structures' free energies by 0.3 kJ/mol on average (0.4% of a typical barrier), and by at most 3.", "separate_reactants": {"about": "The zero of every level is the cluster alone at 1 mol/L, and the etchant together with its waters at 1 mol/L, each in the continuum.", "cluster": {"centre": "Si2", "centre's_charge": -0.0, "centre's_neighbours": [{"atoms": "Si2–H8", "group": "H, which leaves", "length_ang": 1.491, "bond_order": 0.96, "charge": -0.09}, {"atoms": "Si2–Si1", "group": "SiH₃", "length_ang": 2.346, "bond_order": 1.0, "charge": 0.41, "angle_from_the_leaving_atom": 109}, {"atoms": "Si2–Si3", "group": "SiH₃", "length_ang": 2.346, "bond_order": 1.0, "charge": 0.41, "angle_from_the_leaving_atom": 109}, {"atoms": "Si2–Si4", "group": "SiH₃", "length_ang": 2.346, "bond_order": 1.0, "charge": 0.41, "angle_from_the_leaving_atom": 109}], "highest_filled_eV": -9.767, "lowest_empty_eV": 1.078}, "etchant_with_its_waters": {"molecules": "HF + 6 H₂O", "highest_filled_eV": -11.589}}, "mechanism": "associative: the centre takes a new group, and the bond breaks afterwards", "lowest_path_found": [{"point": "the reactants' complex", "molecules": "Si₄H₁₀ + HF + 6 H₂O", "free_energy_at_25_C_kJ_per_mol": {"ωB97M-V": 24.8, "PBE0-D3(BJ)": 27.6, "r²SCAN-D4": 26.7, "LC-ωPBE-D3(BJ)": 25.0, "ωB97M-V in C-PCM": 33.6}, "energy_without_thermal_terms_by_ωB97M-V_kJ_per_mol": -28.1, "centre": "Si2", "centre's_charge": -0.01, "centre's_neighbours": [{"atoms": "Si2–H5", "group": "H, which leaves", "length_ang": 1.483, "bond_order": 0.96, "charge": -0.09}, {"atoms": "Si2–Si1", "group": "SiH₃", "length_ang": 2.347, "bond_order": 1.0, "charge": 0.4, "angle_from_the_leaving_atom": 109}, {"atoms": "Si2–Si3", "group": "SiH₃", "length_ang": 2.346, "bond_order": 1.0, "charge": 0.41, "angle_from_the_leaving_atom": 110}, {"atoms": "Si2–Si4", "group": "SiH₃", "length_ang": 2.345, "bond_order": 1.0, "charge": 0.41, "angle_from_the_leaving_atom": 110}]}, {"point": "saddle 1", "what": "Between the two ends of its descents, Si2–F6 forms, H22 moves from F6 to O10 and H30 moves from O10 to O8.", "unstable_mode_per_cm": "541i", "that_mode_mostly_changes": ["O10–H30", "O8–H30"], "free_energy_at_25_C_kJ_per_mol": {"ωB97M-V": 71.9, "PBE0-D3(BJ)": 74.1, "r²SCAN-D4": 72.2, "LC-ωPBE-D3(BJ)": 78.0, "ωB97M-V in C-PCM": 85.7}, "energy_without_thermal_terms_by_ωB97M-V_kJ_per_mol": 24.7, "note": "By ωB97M-V, with the thermal terms, it lies under a neighbouring minimum, and so is no barrier from that side.", "centre": "Si2", "centre's_charge": 0.33, "centre's_neighbours": [{"atoms": "Si2–H5", "group": "H, which leaves", "length_ang": 1.498, "bond_order": 0.88, "charge": -0.16}, {"atoms": "Si2–Si1", "group": "SiH₃", "length_ang": 2.341, "bond_order": 0.97, "charge": 0.35, "angle_from_the_leaving_atom": 121}, {"atoms": "Si2–Si3", "group": "SiH₃", "length_ang": 2.469, "bond_order": 0.81, "charge": 0.18, "angle_from_the_leaving_atom": 89}, {"atoms": "Si2–Si4", "group": "SiH₃", "length_ang": 2.341, "bond_order": 0.97, "charge": 0.37, "angle_from_the_leaving_atom": 121}, {"atoms": "Si2–F6", "group": "F", "length_ang": 1.921, "bond_order": 0.25, "charge": -0.67, "hydrogen_bonds_accepted": 1, "angle_from_the_leaving_atom": 85}], "other_changing_bonds": [{"atoms": "O8–H30", "length_ang": 1.183, "bond_order": 0.45}, {"atoms": "O10–H30", "length_ang": 1.236, "bond_order": 0.4}]}, {"point": "intermediate 1", "what": "an adduct", "molecules": "Si₄H₁₀F⁻ + H₃O⁺ + 5 H₂O", "free_energy_at_25_C_kJ_per_mol": {"ωB97M-V": 82.4, "PBE0-D3(BJ)": 88.2, "r²SCAN-D4": 83.7, "LC-ωPBE-D3(BJ)": 93.2, "ωB97M-V in C-PCM": 99.5}, "energy_without_thermal_terms_by_ωB97M-V_kJ_per_mol": 17.3, "centre": "Si2", "centre's_charge": 0.34, "centre's_neighbours": [{"atoms": "Si2–H5", "group": "H, which leaves", "length_ang": 1.486, "bond_order": 0.9, "charge": -0.15}, {"atoms": "Si2–Si1", "group": "SiH₃", "length_ang": 2.341, "bond_order": 0.97, "charge": 0.36, "angle_from_the_leaving_atom": 119}, {"atoms": "Si2–Si3", "group": "SiH₃", "length_ang": 2.482, "bond_order": 0.79, "charge": 0.17, "angle_from_the_leaving_atom": 89}, {"atoms": "Si2–Si4", "group": "SiH₃", "length_ang": 2.339, "bond_order": 0.97, "charge": 0.36, "angle_from_the_leaving_atom": 121}, {"atoms": "Si2–F6", "group": "F", "length_ang": 1.908, "bond_order": 0.26, "charge": -0.68, "hydrogen_bonds_accepted": 1, "angle_from_the_leaving_atom": 87}]}, {"point": "saddle 2", "what": "Between the two ends of its descents, Si2–H5 breaks and H24 moves from O7 to H5.", "unstable_mode_per_cm": "1120i", "that_mode_mostly_changes": ["H5–H24", "O7–H24"], "free_energy_at_25_C_kJ_per_mol": {"ωB97M-V": 94.9, "PBE0-D3(BJ)": 92.1, "r²SCAN-D4": 83.7, "LC-ωPBE-D3(BJ)": 100.2, "ωB97M-V in C-PCM": 107.9}, "energy_without_thermal_terms_by_ωB97M-V_kJ_per_mol": 41.1, "centre": "Si2", "centre's_charge": 0.46, "centre's_neighbours": [{"atoms": "Si2–H5", "group": "H₂, which leaves", "length_ang": 1.933, "bond_order": 0.27, "charge": -0.3}, {"atoms": "Si2–Si1", "group": "SiH₃", "length_ang": 2.346, "bond_order": 0.97, "charge": 0.37, "angle_from_the_leaving_atom": 82}, {"atoms": "Si2–Si3", "group": "SiH₃", "length_ang": 2.342, "bond_order": 0.97, "charge": 0.38, "angle_from_the_leaving_atom": 77}, {"atoms": "Si2–Si4", "group": "SiH₃", "length_ang": 2.342, "bond_order": 0.97, "charge": 0.38, "angle_from_the_leaving_atom": 78}, {"atoms": "Si2–F6", "group": "F", "length_ang": 1.714, "bond_order": 0.46, "charge": -0.65, "hydrogen_bonds_accepted": 0, "angle_from_the_leaving_atom": 177}], "other_changing_bonds": [{"atoms": "H5–H24", "length_ang": 1.058, "bond_order": 0.37}, {"atoms": "O7–H24", "length_ang": 1.186, "bond_order": 0.46}]}, {"point": "the products' complex", "molecules": "Si₄H₉F + H₂ + 6 H₂O", "free_energy_at_25_C_kJ_per_mol": {"ωB97M-V": -22.8, "PBE0-D3(BJ)": 0.0, "r²SCAN-D4": -11.3, "LC-ωPBE-D3(BJ)": -11.9, "ωB97M-V in C-PCM": -18.8}, "energy_without_thermal_terms_by_ωB97M-V_kJ_per_mol": -62.9, "centre": "Si2", "centre's_charge": 0.54, "centre's_neighbours": [{"atoms": "Si2–H5", "group": "H₂, which leaves", "length_ang": 3.537, "bond_order": 0, "charge": 0.01}, {"atoms": "Si2–Si1", "group": "SiH₃", "length_ang": 2.348, "bond_order": 0.97, "charge": 0.39}, {"atoms": "Si2–Si3", "group": "SiH₃", "length_ang": 2.354, "bond_order": 0.97, "charge": 0.39}, {"atoms": "Si2–Si4", "group": "SiH₃", "length_ang": 2.353, "bond_order": 0.97, "charge": 0.38}, {"atoms": "Si2–F6", "group": "F", "length_ang": 1.677, "bond_order": 0.54, "charge": -0.62, "hydrogen_bonds_accepted": 0}]}], "barrier": {"at_25_C_kJ_per_mol": {"ωB97M-V": 94.9, "PBE0-D3(BJ)": 92.1, "r²SCAN-D4": 83.7, "LC-ωPBE-D3(BJ)": 100.2, "ωB97M-V in C-PCM": 107.9}, "range_over_the_methods_kJ_per_mol": 24.2, "that_range_as_percent_of_ωB97M-V's_barrier": 25, "by_ωB97M-V_it_runs": "from the separate reactants to saddle 2", "its_parts_by_ωB97M-V_kJ_per_mol": {"energy_in_a_vacuum": 60.0, "the_continuum": -18.9, "zero_point_energy": -0.2, "thermal_enthalpy": 0.8, "minus_T_times_entropy": 53.2}, "the_same_rise_by_the_structures'_B3LYP-D4_kJ_per_mol": 111.3, "the_same_rise_in_repeats_kJ_per_mol": {"ωB97M-V/def2-QZVPPD": 96.3, "ωB97M-V by Psi4": 94.8}}, "rates": [{"celsius": 25, "barrier_by_ωB97M-V_kJ_per_mol": 94.9, "log10_of_the_rate_per_second_with_1_mol_per_L_of_etchant": {"ωB97M-V": -3.8, "PBE0-D3(BJ)": -3.3, "r²SCAN-D4": -1.9, "LC-ωPBE-D3(BJ)": -4.8, "ωB97M-V in C-PCM": -6.1}, "log10_of_the_dilute_rate_constant_from_the_separate_reactants_by_ωB97M-V_L_per_mol_s": -3.8}, {"celsius": 80, "barrier_by_ωB97M-V_kJ_per_mol": 104.7, "log10_of_the_rate_per_second_with_1_mol_per_L_of_etchant": {"ωB97M-V": -2.6, "PBE0-D3(BJ)": -2.2, "r²SCAN-D4": -1.0, "LC-ωPBE-D3(BJ)": -3.4, "ωB97M-V in C-PCM": -4.5}}], "net_reaction": {"about": "That bond's reaction with the neutral reagent, between separate molecules in the continuum with no explicit water, each at 1 mol/L but for water, which is pure. Against eight measured equilibria, ωB97M-V's net reactions are 28 kJ/mol (109%) too favourable for the four in which HF replaces a borate's OH, and 6 (47%) off on average for the rest. Against the NBS tables (Wagman et al., J. Phys. Chem. Ref. Data 11, Suppl. 2, 1982), ωB97M-V in SMD hydrates a lone HF 14 kJ/mol (43%) too weakly, and a water 4 kJ/mol (16%) too strongly, which by itself makes the side with HF too high.", "smiles": "F + [SiH3][SiH]([SiH3])[SiH3] >> F[Si]([SiH3])([SiH3])[SiH3] + [H][H]", "free_energy_at_25_C_kJ_per_mol": {"ωB97M-V": -65.8, "PBE0-D3(BJ)": -56.1, "r²SCAN-D4": -70.6, "LC-ωPBE-D3(BJ)": -60.0, "CCSD(T)": -62.2, "ωB97M-V in C-PCM": -70.2}, "energy_without_thermal_terms_by_ωB97M-V_kJ_per_mol": -60.6}, "other_saddles_or_held_points": {"about": "These are the structures' own B3LYP-D4 energies, with no thermal terms, above the reactants' complex. None is on the paths above.", "list": [{"between": ["the reactants' complex", "the products' complex"], "is_a_saddle": true, "energy_kJ_per_mol": 88.7, "changing_bonds_ang": ["Si–H 1.80", "Si–F 1.81", "H–H 1.07", "O–H 1.51", "O–H 1.04", "O–H 1.16"]}]}, "starts_in_the_search": 9202, "series": ["Si–H, with H or SiH₃ on the centre, in which what changes is the number of SiH₃ groups on the centre", "Si–H, with OH or SiH₃ on the centre, in which what changes is the number of SiH₃ groups on the centre", "Si–H, with F or SiH₃ on the centre, in which what changes is the number of SiH₃ groups on the centre", "Si–H, with SiH₃ or GeH₃ on the centre, in which what changes is the number of GeH₃ groups on the centre", "M–H with three M′H₃ groups, in which what changes is the elements M and M′", "Si–H, with SiH₃ or OSiH₃ on the centre, in which what changes is the number of OSiH₃ groups on the centre", "Si(SiH₃)₃–H with each etchant"], "structures_ang": {"the separate cluster": ["Si -0.854 -2.035 -0.219", "Si -0.554 0.232 0.304", "Si -0.176 1.452 -1.663", "Si 1.281 0.477 1.745", "H 0.366 -2.557 -0.890", "H -1.093 -2.835 1.012", "H -2.010 -2.222 -1.136", "H -1.780 0.748 0.977", "H 1.048 0.942 -2.337", "H 0.017 2.896 -1.365", "H -1.322 1.314 -2.602", "H 1.491 1.907 2.096", "H 1.077 -0.292 3.001", "H 2.510 -0.028 1.078"], "the reactants' complex": ["Si -0.256 -2.012 -2.550", "Si 0.396 -0.025 -1.484", "Si -0.451 1.782 -2.717", "Si 2.738 0.049 -1.408", "H -0.156 -0.005 -0.108", "F 2.180 0.799 2.004", "O -2.177 -2.347 0.803", "O -1.732 2.344 0.799", "O -1.912 0.037 2.183", "O 0.599 -0.802 2.755", "O 0.938 2.929 0.889", "O 0.424 -3.056 1.293", "H 0.147 -1.974 -3.981", "H 0.386 -3.195 -1.916", "H -1.731 -2.193 -2.482", "H 0.038 1.687 -4.119", "H -1.938 1.750 -2.745", "H -0.016 3.088 -2.160", "H 3.270 -0.188 -2.777", "H 3.241 1.365 -0.940", "H 3.269 -1.017 -0.518", "H 1.470 0.071 2.326", "H -2.161 -1.456 1.227", "H -2.510 -2.198 -0.094", "H -0.775 2.599 0.842", "H -2.209 3.083 1.206", "H -2.517 0.162 2.930", "H -1.893 0.905 1.695", "H -0.318 -0.450 2.599", "H 0.640 -1.638 2.213", "H 1.410 2.171 1.301", "H 1.139 3.689 1.456", "H -0.499 -2.875 0.984", "H 0.967 -3.081 0.491"], "saddle 1": ["Si 0.407 -1.196 -0.707", "Si 2.036 0.485 -0.699", "Si 2.377 0.237 -3.132", "Si 4.251 -0.125 -0.251", "H 1.666 1.921 -0.914", "F 1.732 0.850 1.162", "O -0.940 2.439 -1.908", "O -2.191 1.729 0.341", "O -2.609 -2.368 1.838", "O -0.581 1.436 2.121", "O -3.542 -0.509 0.009", "O -1.476 -0.578 3.616", "H -0.186 -1.538 0.615", "H -0.720 -0.841 -1.615", "H 1.012 -2.446 -1.251", "H 1.174 0.647 -3.933", "H 3.475 1.106 -3.677", "H 2.710 -1.131 -3.653", "H 4.594 -0.347 1.183", "H 4.578 -1.383 -0.981", "H 5.188 0.918 -0.761", "H 0.320 1.199 1.750", "H -1.024 1.769 -2.606", "H 0.009 2.441 -1.690", "H -1.731 1.956 -0.518", "H -2.700 0.872 0.202", "H -1.925 -2.912 1.413", "H -3.253 -3.000 2.194", "H -0.878 0.665 2.687", "H -1.389 1.573 1.196", "H -3.258 -1.195 0.659", "H -4.489 -0.378 0.171", "H -1.860 -1.267 3.025", "H -0.776 -1.029 4.113"], "intermediate 1": ["Si 3.231 0.383 -1.177", "Si 1.507 -0.354 0.225", "Si 1.815 1.627 1.688", "Si 1.967 -1.775 2.025", "H 0.117 0.093 -0.052", "F 1.156 -1.827 -0.936", "O -1.929 0.725 2.062", "O -0.850 -1.335 -2.543", "O -1.905 -1.911 1.411", "O -2.770 -1.257 -0.916", "O -0.712 1.479 -2.588", "O -2.618 1.331 -0.605", "H 4.399 0.858 -0.379", "H 2.752 1.558 -1.964", "H 3.750 -0.607 -2.165", "H 3.002 1.656 2.608", "H 0.654 1.842 2.627", "H 1.901 2.941 0.962", "H 1.758 -3.233 1.787", "H 3.392 -1.602 2.432", "H 1.143 -1.407 3.212", "H -0.753 -0.368 -2.699", "H -1.059 1.091 2.290", "H -2.114 1.054 1.154", "H -0.064 -1.571 -1.982", "H -1.979 -1.363 -1.604", "H -2.542 -2.390 1.963", "H -1.871 -0.987 1.777", "H -2.849 -0.254 -0.795", "H -2.445 -1.607 -0.006", "H -0.941 1.971 -3.392", "H 0.168 1.804 -2.335", "H -3.371 1.913 -0.789", "H -1.940 1.524 -1.298"], "saddle 2": ["Si -1.213 1.117 -3.275", "Si -1.412 2.240 -1.225", "Si 0.429 3.555 -0.621", "Si -2.563 1.087 0.458", "H -0.102 0.927 -0.682", "F -2.563 3.442 -1.633", "O 0.740 -1.061 -1.292", "O 1.176 0.398 1.722", "O 0.020 -2.011 2.354", "O 2.872 -1.268 0.235", "O -0.906 -2.739 -0.111", "O 2.193 -3.558 1.629", "H -2.049 1.753 -4.333", "H -1.650 -0.301 -3.155", "H 0.195 1.119 -3.755", "H 0.187 5.016 -0.803", "H 1.616 3.192 -1.443", "H 0.788 3.340 0.808", "H -1.822 1.133 1.747", "H -2.727 -0.344 0.082", "H -3.925 1.641 0.707", "H 2.537 -0.602 0.872", "H 1.597 -1.165 -0.760", "H 0.300 -0.004 -0.984", "H 1.223 1.162 2.316", "H 2.772 -3.772 2.377", "H 0.090 -1.726 -0.893", "H -0.508 -2.009 3.165", "H 0.691 0.713 0.933", "H 2.744 -2.127 0.707", "H -1.819 -2.442 -0.248", "H -0.695 -2.504 0.827", "H 0.373 -1.094 2.247", "H 1.412 -3.108 2.027"], "the products' complex": ["Si -1.330 0.197 -2.774", "Si -1.646 1.335 -0.745", "Si -2.675 0.068 0.951", "Si 0.207 2.583 -0.005", "H -0.747 3.666 -3.250", "F -2.792 2.507 -1.103", "O 0.161 -0.539 -0.209", "O 1.142 -0.657 2.316", "O 0.015 -3.179 2.568", "O 2.666 -0.342 -1.263", "O 3.668 -0.130 1.295", "O -0.580 -3.161 -0.122", "H -1.687 -1.240 -2.640", "H 0.081 0.294 -3.229", "H -2.193 0.782 -3.838", "H -4.010 0.648 1.266", "H -1.867 0.071 2.197", "H -2.878 -1.342 0.527", "H 1.396 2.353 -0.865", "H 0.566 2.233 1.394", "H -0.119 4.035 -0.046", "H 3.112 -0.207 -0.390", "H -0.120 -1.487 -0.275", "H -0.052 3.369 -3.342", "H 0.719 -0.527 1.426", "H -1.539 -3.219 -0.246", "H 1.033 -0.485 -0.677", "H 0.408 -2.275 2.607", "H 0.765 0.033 2.883", "H 2.738 0.512 -1.716", "H 3.949 0.766 1.536", "H 2.813 -0.267 1.770", "H -0.763 -3.141 3.145", "H -0.442 -3.251 0.854"]}, "run_times": ["search by a learned potential (OrbMol-v2) plus a model of solvation (34 atoms): 1,039 s on 32 vCPUs (AMD EPYC).", "convergence of saddles, with the descents to their ends, by B3LYP-D4 in C-PCM water, in PySCF, 3 runs (34 atoms): 1,110 to 1,521 s each on 16 vCPUs (AMD EPYC, Intel Xeon).", "relaxation of the lowest candidates by B3LYP-D4 in C-PCM water, in PySCF, 3 runs (34 atoms): 544 to 780 s each on 16 vCPUs (AMD EPYC, Intel Xeon).", "vibrations by B3LYP-D4 in C-PCM water, in PySCF, 5 runs (34 atoms): 806 to 1,100 s each on 32 vCPUs (AMD EPYC).", "def2-TZVPD single points in PySCF, in four functionals in SMD water, and in ωB97M-V also in C-PCM and a vacuum, 6 runs (34 atoms): 512 to 1,129 s each on 8 vCPUs (AMD EPYC, Intel Xeon).", "search by a learned potential (OrbMol-v2) plus a model of solvation, 3 runs (14 to 20 atoms): 19 to 680 s each on 16 vCPUs (AMD EPYC, Intel Xeon).", "relaxation of the lowest candidates by B3LYP-D4 in C-PCM water, in PySCF, 5 runs (2 to 20 atoms): 12 to 271 s each on 4 vCPUs (AMD EPYC, Intel Xeon).", "vibrations by B3LYP-D4 in C-PCM water, in PySCF, 3 runs (14 to 20 atoms): 98 to 299 s each on 16 vCPUs (AMD EPYC, Intel Xeon).", "search by a learned potential (OrbMol-v2) plus a model of solvation, 2 runs (2 atoms): 11 to 13 s each on 4 vCPUs (AMD EPYC).", "vibrations by B3LYP-D4 in C-PCM water, in PySCF, 2 runs (2 atoms): 4 to 7 s each on 4 vCPUs (AMD EPYC).", "ωB97M-V/def2-QZVPPD single point in SMD water, in PySCF, 5 runs (34 atoms): 207 to 380 s each on 32 vCPUs (AMD EPYC, Intel Xeon).", "def2-TZVPD single points in PySCF, in four functionals in SMD water, and in ωB97M-V also in C-PCM and a vacuum, 5 runs (2 to 20 atoms): 5 to 288 s each on 4 vCPUs (AMD EPYC).", "ωB97M-V/def2-QZVPPD single point in SMD water, in PySCF (14 atoms): 94 s on 4 vCPUs (AMD EPYC).", "ωB97M-V/def2-QZVPPD single point in SMD water, in PySCF (20 atoms): 149 s on 8 vCPUs (Intel Xeon)."]}